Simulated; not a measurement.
{"formula": "C6H10ClN3", "space_group": "C2/c", "property": "refractive index and optical absorption", "method": {"name": "r²SCAN+rVV10 by independent particles, moved to HSE06's gap, without excitons, local fields, phonons or spin–orbit coupling", "program": "dft", "known_error": "In our tests on three crystals of molecules or rare-gas atoms the refractive index was 6 to 9% too high, partly because their relaxed cells are denser than the measured ones."}, "notes": ["Local fields, which are strong in a molecule or a molecular ion, would lower the index most along its bonds, and can halve the birefringence.", "The onsets rest on HSE06's gap, which is too narrow in such crystals, and leave out excitons, which lower a real edge and so take back much of that error, or reverse it. In our two tests, that gap lay 0.3 and 0.4 eV above the measured edge of absorption.", "The remaining notes are on the crystal's structure and ground state.", "In a crystal of molecules, the gap in r²SCAN+rVV10 was typically 35 to 45% narrower than by G₀W₀ in our tests."], "values": {"refractive_index_at_long_wavelengths": 1.71, "electronic_permittivity": 2.94, "refractive_index_at_589_nm": 1.75, "refractive_index_at_589_nm_by_polarisation": {"along b": 1.67, "at 7° from c": 1.72, "nearly perpendicular to the bc plane": 1.86}, "birefringence_at_long_wavelengths": 0.17, "birefringence_at_589_nm": 0.184, "abbe_number": 25, "onset_of_direct_absorption_at_1_per_μm_eV": 4.16, "onset_above_band_gap_eV": 0.08, "onset_of_direct_absorption_at_10_per_μm_eV": 4.22, "direct_absorption_at_589_nm_per_μm": 0, "efficiency_of_an_ideal_solar_cell_0.5_μm_thick_by_direct_absorption_percent": 0.0}, "structure": {"cell": {"a": 16.096, "b": 8.464, "c": 11.738, "beta": 107.55}, "sites": [["C", "8f", 0.0882, 0.0554, 0.3756], ["C", "8f", 0.1449, 0.1205, 0.0546], ["C", "8f", 0.1612, 0.0126, 0.9729], ["C", "8f", 0.1915, 0.4645, 0.9408], ["C", "8f", 0.2089, 0.2991, 0.2325], ["C", "8f", 0.2148, 0.1843, 0.1401], ["H", "8f", 0.026, -0.0081, 0.8782], ["H", "8f", 0.0589, 0.4336, 0.8895], ["H", "8f", 0.0886, 0.184, 0.383], ["H", "8f", 0.079, 0.1563, 0.0475], ["H", "8f", 0.097, 0.0247, 0.2894], ["H", "8f", 0.1015, 0.4283, 0.5023], ["H", "8f", 0.1421, 0.3406, 0.2145], ["H", "8f", 0.1509, 0.323, 0.788], ["H", "8f", 0.2308, 0.2436, 0.3209], ["H", "8f", 0.2517, 0.3994, 0.2333], ["N", "8f", 0.1103, 0.4977, 0.4353], ["N", "8f", 0.2042, 0.36, 0.8595], ["N", "8f", 0.2415, 0.0292, 0.4755], ["Cl", "8f", 0.0618, 0.2811, 0.6312]], "relaxed_in": "r²SCAN+rVV10", "starting_structure": "a measured one from the Crystallography Open Database"}, "ground_state": {"method": "r²SCAN+rVV10", "program": "dft", "energy_above_hull_meV_per_atom": 127, "magnetic_order": "none"}, "notes_on_the_results": {"notes": ["Every transition is moved up by 0.85 eV, which makes the least direct gap 4.08 eV, as in HSE06. That is also its band gap.", "The transition across r²SCAN+rVV10's least direct gap, at Γ, is forbidden or nearly so: its Kane energy 2|p|²/m is under 0.01 eV. The first transition at that point whose mean Kane energy is 1 eV or more lies 1.39 eV higher.", "Some polarisation reaches 1 per μm at 4.15 eV, and at 4.44 eV all of them do, a spread of 0.29 eV. The first polarisation lies along b and the last nearly perpendicular to the bc plane, 90° apart.", "Up to 11 eV, the mean ε₂, smoothed by 0.1 eV, has 5 peaks, of which the lowest in energy and the most prominent are 1.5 at 4.7 eV, 4.0 at 5.8 eV, 3.4 at 6.6 eV and 1.7 at 8.1 eV.", "The remaining notes are on the crystal's structure and ground state.", "Its volume ends 7% smaller than in the measured structure from which it began. The calculation leaves out thermal and zero-point expansion."]}, "run_times": {"this_property": ["HSE06 single point with band energies (80 atoms, 15 k-points, bands at 5 k-points): 51 s on 32 vCPUs (Intel Xeon).", "r²SCAN+rVV10 single point with independent-particle optics (80 atoms, 30 k-points, 300 bands, k·p interpolation between the k-points): 83 s on 16 vCPUs (Intel Xeon).", "r²SCAN+rVV10 single point with independent-particle optics (80 atoms, 30 k-points, 1 k-point for the optics, 110 empty bands): 40 s on 16 vCPUs (Intel Xeon).", "Together these used 60 vCPU-minutes."]}}